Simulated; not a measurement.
{"formula": "Zn2TaN3", "space_group": "Cmc2_1", "property": "point defect", "of": {"defect": "interstitial N"}, "method": {"name": "HSE06 supercell at one k-point, with the atoms held where r²SCAN left them after a search in PBEsol, and corrected for its size", "program": "VASP 6.6.1, with our DFT code for the band gap and the permittivities, and pydefect 0.10.1 for the correction", "known_error": "This sort of defect wasn't checked systematically, but donors' levels deeper than 0.1 eV were 0.3 eV from measured ones on average, and anion vacancies' 0.5 eV."}, "notes": ["Charges from +3 to −3 were calculated, in a supercell of 72 atoms whose images lie 9.8 Å apart. There, at one mean-value k-point, away from Γ, VASP relaxed 24 defect structures with PBEsol, and then, with r²SCAN, the best at each charge that the defect held. A relaxation stops, often at its first step in the second functional, once it is predicted to gain under 4 meV more in the first or 8 meV in the second, and that gain is counted. One that runs out of steps may have up to 50 meV left. The size correction (after Kumagai and Oba) uses a static permittivity of 11.3 to 12.6 by axis.", "Each charge's spin was chosen in PBEsol, at a k-point that splits degenerate levels, so a higher one may be the true one. Only its likeliest places were calculated, so a lower one may have been missed. Only the nearest neighbours are listed, so longer bonds may be left out.", "The remaining notes are on the crystal's structure and ground state.", "The gap in r²SCAN is typically 20 to 30% too narrow, by our tests."], "caution": "Some of these results are doubtful; see the notes after them.", "values": {"host_band_gap_eV": 3.5, "stable_charges": [2, 1, 0, -1, -3], "transition_levels": [{"charges": "+2/+1", "above_valence_band_eV": 0.35, "below_conduction_band_eV": 3.15}, {"charges": "+1/0", "above_valence_band_eV": 1.36, "below_conduction_band_eV": 2.14}, {"charges": "0/-1", "above_valence_band_eV": 2.27, "below_conduction_band_eV": 1.23}, {"charges": "-1/-3", "above_valence_band_eV": 3.47, "below_conduction_band_eV": 0.03}]}, "structure": {"cell": {"a": 9.798, "b": 5.733, "c": 5.376}, "sites": [["Zn", "8b", 0.1721, 0.1616, 0], ["Ta", "4a", 0, 0.3298, 0.4902], ["N", "4a", 0, 0.3462, 0.8588], ["N", "8b", 0.1596, 0.1699, 0.3776]], "relaxed_in": "r²SCAN", "starting_structure": "a calculated one from the Materials Project"}, "ground_state": {"method": "r²SCAN", "program": "our DFT code", "energy_above_hull_meV_per_atom": 0, "magnetic_order": "none"}, "notes_on_the_results": {"notes": ["VASP then ran HSE06 on seven of the defect's structures and on the perfect cell, with the atoms held. Those are the states that were stable in r²SCAN or might become so, and the hybrid hasn't tested any other charge. The valence-band top is the perfect cell's highest level, moved by r²SCAN's step from its k-point to the true top, and the gap of 3.5 eV is HSE06's by our DFT code. These values leave out spin–orbit coupling, which narrows the ground state's gap by 0.04 eV.", "As the Fermi level rises through the gap, the defect's charge goes from +2 to +1, then 0, then −1, then −3. (+2/+1) lies 0.35 eV above the valence-band top and 3.15 eV below the conduction-band bottom. (+1/0) lies 1.36 eV above the valence-band top and 2.14 eV below the conduction-band bottom. (0/−1) lies 2.27 eV above the valence-band top and 1.23 eV below the conduction-band bottom. (−1/−3) lies 3.47 eV above the valence-band top and 0.03 eV below the conduction-band bottom. It takes more than one electron at once (negative U), and there the charge −2 lies 0.33 eV higher.", "Counting from the valence-band top, the study from r²SCAN's energies, in the same gap, has (+2/+1) at 0.54 eV; (+1/0) at 1.38 eV; (0/−1) at 2.26 eV; (−1/−3) at 3.35 eV.", "At a charge of −3, it has 1 Zn at 1.85 Å and 2 Ta at 1.94 to 1.96 Å, and 2 N atoms have moved 0.6 to 0.8 Å away from it. At a charge of −1, it has 1 N at 1.42 Å, and one N atom has moved 0.7 Å away from it. At a charge of 0, with one unpaired electron and 74% of the atoms' spin on two N, it has 1 N at 1.37 Å. At a charge of +1, it has 1 N at 1.27 Å. At a charge of +2, with one unpaired electron and 61% of the atoms' spin on two N, it has 1 N at 1.21 Å.", "At a charge of +3, HSE06 leaves a force of 2.2 eV/Å, net of any in the perfect cell, on an atom of a localised state that misses being stable by 0.43 eV, so that state might gain up to some tenths of an eV by relaxing.", "That near the conduction-band bottom, and at so high a charge, (−1/−3) may not lie in the gap at all, given the error of the correction for the cell's size. Not every starting structure settled in the search for a distortion that traps a hole at a charge of −3, so a lower state at a charge of −2 may have been missed.", "HSE06 often makes so wide a gap too narrow, by a few tenths of an eV or, in the widest, by over 2 eV, so levels may lie further from one edge or both than is given, and one just inside the true gap may be missed."]}, "run_times": {"this_property": ["Our DFT code, r²SCAN single point (12 atoms, 72 k-points): 10 s on 4 vCPUs (AMD EPYC).", "Our DFT code, HSE06 single point with band energies (12 atoms, 64 k-points, bands at 2 k-points): 38 s on 16 vCPUs (AMD EPYC).", "Our DFT code, r²SCAN single point with band energies (12 atoms, 126 k-points, bands at 4 k-points): 13 s on 4 vCPUs (AMD EPYC).", "Our DFT code, r²SCAN DFPT Γ-point phonons, permittivity and Born charges with their ground state (12 atoms, 90 k-points, further k-points of its own for the field's response): 39 s on 16 vCPUs (Intel Xeon).", "pydefect, finite-size charge corrections, 39 runs: 2 to 6 s each on 4 vCPUs, summing to 1.7 min.", "Its runs, timed or not, include those on the perfect crystal, and the semilocal search for the defect's structures."]}}